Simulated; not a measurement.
{"formula": "Ti6Ga5Al", "space_group": "C2/m", "property": "relaxed structure and formation energy", "method": {"name": "r²SCAN", "program": "dft", "known_error": "On alloys and other crystals with few anions or none in our tests, it missed measured formation enthalpies by 0.05 eV per atom and volumes by 1.5% on average. Its competing phases and elements may have used any of our builds. Put on one zero, their energies agreed within 0.13 meV per atom in nine of ten, but about one magnetic run in fifty ended in another state."}, "notes": ["A learned potential took the relaxation's first steps, and DFT finished it. No distortion of lower symmetry was looked for, except any that an order of spins or orbitals brings, so the crystal may be unstable against one.", "The hull is built from a list of measured and predicted phases of these elements, in the same method. Most of those were relaxed by a learned potential and then loosely by DFT, which in a few left the potential's cell as it was.", "In our tests the cohesive energies of 22 transition metals missed by 0.4 eV per atom on average, and a compound carries its elements' errors in proportion.", "The states at the Fermi level are averaged over about 0.1 eV.", "A label such as Ti1 counts that element's sites, in the structure's order.", "The formation energy is relative to ω-Ti (lower in r²SCAN than its usual form), α-Ga and fcc Al.", "Our list of phases has no other structure of this formula, so none was compared."], "structure": {"cell": {"a": 13.722, "b": 5.586, "c": 4.86, "beta": 90.25}, "sites": [["Ti", "4g", 0, 0.249, 0], ["Ti", "8j", 0.1676, 0.2495, 0.3307], ["Ga", "2c", 0, 0, 0.5], ["Ga", "4i", 0.1662, 0, 0.8316], ["Ga", "4i", 0.3352, 0, 0.171], ["Al", "2d", 0, 0.5, 0.5]], "relaxed_in": "r²SCAN", "before_relaxation": {"source": "a calculated one from the Alexandria database", "space_group": "C2/m", "cell": {"a": 13.818, "b": 5.604, "c": 4.889, "beta": 90.15}, "sites": [["Ti", "4g", 0, 0.2493, 0], ["Ti", "8j", 0.1675, 0.2496, 0.3309], ["Ga", "2c", 0, 0, 0.5], ["Ga", "4i", 0.1663, 0, 0.8318], ["Ga", "4i", 0.3352, 0, 0.1709], ["Al", "2d", 0, 0.5, 0.5]]}}, "values": {"formation_energy_eV_per_atom": -0.515, "energy_above_hull_meV_per_atom": 2, "cohesive_energy_eV_per_atom": 4.34, "band_gap_eV": 0.0, "states_at_fermi_level_per_eV_per_atom": 0.63, "unenhanced_sommerfeld_coefficient_mJ_per_K2_per_mol_of_atoms": 1.49, "density_g_per_cm3": 5.91, "volume_Å3_per_atom": 15.52, "magnetic_order": "none", "dimensions_of_bonding": 3, "is_polar": false, "nearest_neighbours_Å": {"Ga–Al": 2.76, "Ti–Ti": 2.78, "Ga–Ga": 2.79}, "neighbours": {"Ti1": "4 Ti (1 at 2.78 and 3 at 2.80 Å), 6 Ga (2 at 2.79 and 4 at 2.80 Å) and 2 Al at 2.81 Å [cuboctahedron]", "Ti2": "4 Ti (2 at 2.79 and 2 at 2.80 Å), 7 Ga (1 at 2.79, 3 at 2.80 and 3 at 2.81 Å) and 1 Al at 2.82 Å [cuboctahedron]", "Ga1": "2 Ga at 2.79 Å, 2 Al at 2.79 Å and 8 Ti (4 at 2.80 and 4 at 2.81 Å) [cuboctahedron]", "Ga2": "4 Ga (3 at 2.79 and 1 at 2.84 Å) and 8 Ti (2 at 2.79, 4 at 2.80 and 2 at 2.81 Å) [cuboctahedron]", "Ga3": "1 Al at 2.76 Å, 8 Ti (2 at 2.79, 4 at 2.80 and 2 at 2.81 Å) and 3 Ga (2 at 2.79 and 1 at 2.84 Å) [cuboctahedron]", "Al": "4 Ga (2 at 2.76 and 2 at 2.79 Å) and 8 Ti (4 at 2.81 and 4 at 2.82 Å) [cuboctahedron]"}, "lowest_mixture_of_other_formulas": [{"formula": "TiGa", "space_group": "P4/mmm", "share_of_atoms": 0.708, "formation_energy_eV_per_atom": -0.527, "structure_is_from": "the Materials Project"}, {"formula": "Ti5Ga3", "space_group": "I4/mcm", "share_of_atoms": 0.167, "formation_energy_eV_per_atom": -0.507, "structure_is_from": "the Materials Project"}, {"formula": "TiAl2", "space_group": "I4_1/amd", "share_of_atoms": 0.125, "formation_energy_eV_per_atom": -0.471, "structure_is_from": "the Materials Project"}], "energy_above_that_mixture_meV_per_atom": 2}, "notes_on_the_results": {"notes": ["The relaxed crystal is itself among the listed phases, one from Alexandria.", "Weak moments appear on a coarse mesh of k-points, but not on the finest."]}, "run_times": {"relaxation_and_ground_state": ["The learned potential PET-MAD, first guess at the structure, which DFT may not use (12 atoms): 11 s on 4 vCPUs (Intel Xeon).", "r²SCAN single point, 2 runs (12 atoms): 16 s (240 k-points, light settings) and 17 s (48 k-points, spin-polarised) on 4 vCPUs (AMD EPYC).", "r²SCAN single point, 10 runs (spin-polarised): from 9 s (12 atoms, 240 k-points, light settings) to 45 s (12 atoms, 480 k-points) on 16 vCPUs (AMD EPYC), summing to 3.6 min.", "r²SCAN relaxation, 2 runs (12 atoms): 17 s (480 k-points, 4 steps) and 36 s (200 k-points, spin-polarised, 6 steps) on 16 vCPUs (AMD EPYC).", "r²SCAN single point with band energies (12 atoms, 240 k-points, bands at 321 k-points): 15 s on 16 vCPUs (AMD EPYC).", "Together these used 79 vCPU-minutes."]}}